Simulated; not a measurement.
{"formula": "KCl", "space_group": "Fm-3m", "property": "the elastic constants, and the bulk, shear and Young's moduli", "method": {"name": "small strains, starting from the crystal as relaxed in r²SCAN+rVV10", "program": "our DFT code", "run_in": "r²SCAN+rVV10", "as_run": ["Our DFT code strained the relaxed crystal, in r²SCAN+rVV10."], "in_general": "The cell is strained slightly along each independent direction, its atoms are relaxed, and the elastic constants are read from the stresses, in the ground state's own method and magnetic order. The moduli are Hill's means for a dense polycrystal at 0 K. They say how a perfect crystal gives at first, and nothing of when it yields or breaks. Our DFT code, VASP or ABINIT gives the forces and stresses, and our own scripts fit the constants to them. Outside our DFT code they also relax the atoms, and they correct VASP's stress for its cutoff."}, "notes": ["Our DFT code strained the relaxed crystal, in r²SCAN+rVV10."], "caution": "Some of these results are doubtful; see the notes after them.", "values": {"bulk_modulus_in_GPa": 21, "shear_modulus_in_GPa": 11, "Young's_modulus_in_GPa": 28}, "structure": {"cell": {"a": 6.234}, "sites": [["K", "4a", 0, 0, 0], ["Cl", "4b", 0.5, 0.5, 0.5]], "relaxed_in": "r²SCAN+rVV10", "starting_structure": "a measured one from the Crystallography Open Database"}, "notes_on_the_results": {"notes": ["Elastic constants in GPa (atoms relaxed under strains of about 1%): C₁₁ = 52.4, C₁₂ = 5.4, C₄₄ = 6.2.", "A polycrystal, by Hill's mean: bulk modulus 21.1 GPa, shear modulus 11.0 GPa, Young's modulus 28.0 GPa, Poisson's ratio 0.28. The crystal is so anisotropic that the mean is only a rough guide, since Reuss's and Voigt's bounds put the shear modulus between 8.8 and 13.1 GPa."]}, "run_times": {"this_calculation": ["Our DFT code, r²SCAN+rVV10 relaxation in a fixed cell for the elastic constants, 2 runs (2 atoms, 7×7×7 k-mesh, 1 step): 8 to 13 s each on 4 vCPUs (Intel Xeon)."]}}